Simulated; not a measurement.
{"formula": "CHCuN7", "space_group": "P2_12_12_1", "property": "band gap and magnetic moments under pressure", "method": {"name": "r²SCAN+rVV10, from cells of slightly less and more volume with the shape and atoms relaxed, at 0 K", "program": "dft", "known_error": "In our tests of r²SCAN on nine mostly stiff crystals without moments, the gap's dE/d ln V was on average 1.0 eV from the measured one and its dE/dP 7 meV per GPa, though a soft crystal's error per GPa can be many times that, and those tests say nothing of a magnet's slopes."}, "notes": ["The remaining notes are on the crystal's structure and ground state.", "r²SCAN makes azides too stable beside N₂. So an azide can seem stable though the real one would release energy by giving off N₂.", "Without a U, the gap in r²SCAN+rVV10 of a compound with moments on an open d shell can be several times too narrow.", "r²SCAN+rVV10 can choose the wrong magnetic order, or give one to a crystal that really has none."], "caution": "Some of these results are doubtful; see the notes after them.", "values": {"gap_slope_with_pressure_meV_per_GPa": -9.9, "gap_slope_with_log_volume_eV": 0.26, "least_direct_gap_slope_with_log_volume_eV": 0.15, "log_moment_slope_with_log_volume": 0.04, "hydrostatic_bulk_modulus_GPa": 26.6}, "structure": {"cell": {"a": 6.688, "b": 7.361, "c": 9.545}, "sites": [["Cu", "4a", 0.0879, 0.2349, 0.4825], ["C", "4a", 0.1748, 0.9979, 0.7392], ["N", "4a", 0.0063, 1.0046, 0.2307], ["N", "4a", 0.0733, 0.9041, 0.1292], ["N", "4a", 0.1628, 0.0678, 0.3018], ["N", "4a", 0.169, 0.6071, 0.9712], ["N", "4a", 0.1776, 0.443, 0.9825], ["N", "4a", 0.1833, 0.2884, 0.9909], ["N", "4a", 0.2273, 0.1013, 0.6314], ["H", "4a", 0.0224, 0.9736, 0.7711]], "relaxed_in": "r²SCAN+rVV10", "starting_structure": "a measured one from the Crystallography Open Database"}, "ground_state": {"method": "r²SCAN+rVV10", "program": "dft", "energy_above_hull_meV_per_atom": 435, "band_gap_eV": 1.25, "magnetic_order": "antiferromagnetic"}, "notes_on_the_results": {"notes": ["With 2% less and more volume (steps of 0.02 in ln V), and the shape and atoms relaxed, in the same magnetic order, the pressure changes by +0.55 and −0.51 GPa, which is a bulk modulus of 26.6 GPa. Each 1% of volume changes a by 0.39%, b by 0.38% and c by 0.22%.", "The r²SCAN+rVV10 gap changes by −5 meV when squeezed and by +6 meV when stretched, so dE/d ln V is 0.26 eV and dE/dP is −9.9 meV per GPa.", "The least direct gap changes by −3 meV when squeezed and by +3 meV when stretched, so its dE/d ln V is 0.15 eV and its dE/dP is −5.8 meV per GPa.", "The integral of the spin density's size, which is 0.09 μB per atom, changes by −0.08% when squeezed and by +0.07% when stretched, so d ln m/d ln V is 0.04.", "A slope of under 1 eV in the volume is within the method's error, so even its sign is unsure."]}, "run_times": {"this_property": ["r²SCAN+rVV10 relaxation in a fixed cell, 8 runs (40 atoms, 90 k-points, spin-polarised): from 73 s (6 steps) to 7.2 min (9 steps) on 16 vCPUs, summing to 31 min.", "r²SCAN+rVV10 single point with band energies, 3 runs (40 atoms, 90 k-points, bands at 70 k-points, spin-polarised): 2.1 to 2.8 min each on 16 vCPUs (Intel Xeon), summing to 7.4 min.", "Together these used 10 vCPU-hours."]}}